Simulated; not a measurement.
{"formula": "C12H10Cl2HgN4", "space_group": "P-1", "property": "effective masses", "method": {"name": "r²SCAN+rVV10 without spin–orbit coupling or phonons, as the bare bands' conductivity masses, averaged over each edge's carriers at 300 K", "program": "The DFT code and BoltzTraP2 26.3.1"}, "notes": ["A carrier's mass is the harmonic mean over directions.", "The distance to the next band is the least at one k-point, among the states within 0.1 eV of the edge.", "Values are capped at 50 mₑ. A heavier mass is only rough, and the interpolation's noise can make it far too light.", "Coordinates of k are in the reciprocal axes of the conventional cell.", "The remaining notes are on the crystal's structure and ground state.", "The gap in r²SCAN+rVV10 is typically 20 to 30% too narrow, by our tests."], "caution": "Some of these results are doubtful; see the notes after them.", "structure": {"cell": {"a": 7.66, "b": 8.823, "c": 10.919, "alpha": 102.89, "beta": 96.69, "gamma": 110.5}, "sites": [["Hg", "2i", 0.0177, 0.4189, 0.2972], ["C", "2i", 0.1779, 0.0816, 0.27], ["C", "2i", 0.2116, 0.1379, 0.151], ["C", "2i", 0.2117, 0.3396, 0.0485], ["C", "2i", 0.2491, 0.9434, 0.5932], ["C", "2i", 0.265, 0.0504, 0.0502], ["C", "2i", 0.2705, 0.2628, 0.9453], ["C", "2i", 0.2686, 0.1116, 0.6048], ["C", "2i", 0.2957, 0.1148, 0.946], ["C", "2i", 0.4022, 0.9031, 0.6304], ["C", "2i", 0.4009, 0.7936, 0.3124], ["C", "2i", 0.4227, 0.9609, 0.3219], ["C", "2i", 0.4429, 0.2458, 0.6516], ["N", "2i", 0.1173, 0.7885, 0.2511], ["N", "2i", 0.1836, 0.2791, 0.1495], ["N", "2i", 0.2105, 0.6945, 0.2686], ["N", "2i", 0.242, 0.949, 0.2816], ["H", "2i", 0.0255, 0.0334, 0.2696], ["H", "2i", 0.11, 0.8417, 0.5527], ["H", "2i", 0.1437, 0.1371, 0.5761], ["H", "2i", 0.1854, 0.4531, 0.0502], ["H", "2i", 0.25, 0.1893, 0.3554], ["H", "2i", 0.2916, 0.318, 0.8665], ["H", "2i", 0.2826, 0.9342, 0.0517], ["H", "2i", 0.3387, 0.0485, 0.8666], ["H", "2i", 0.3863, 0.774, 0.6211], ["H", "2i", 0.4583, 0.3744, 0.6585], ["Cl", "2i", 0.2138, 0.4522, 0.4965], ["Cl", "2i", 0.2612, 0.6507, 0.8575]], "relaxed_in": "r²SCAN+rVV10", "starting_structure": "a measured one from the Crystallography Open Database"}, "values": {"electron_mass_mₑ": 5.4, "electron_masses_by_direction_mₑ": {"at 2° from a": 2.8, "at 9° from c": 5.4, "normal to the ac plane": "over 50"}, "electron_density_of_states_mass_mₑ": 5.2, "effective_density_of_conduction_states_at_300_K_per_cm3": 3e+20, "conduction_bottom_at": "Γ", "distance_to_the_next_conduction_band_eV": 0.06, "hole_mass_mₑ": 3.5, "hole_masses_by_direction_mₑ": {"at 4° from [1−1−1]": 1.4, "at 10° from [1−11]": 8.2, "at 16° from [110]": 20}, "hole_density_of_states_mass_mₑ": 6.1, "effective_density_of_valence_states_at_300_K_per_cm3": 3.7e+20, "valence_top_at": "near k = (−0.6, 0.25, 0.08)", "distance_to_the_next_valence_band_eV": 0.01}, "ground_state": {"method": "r²SCAN+rVV10", "program": "dft", "energy_above_hull_meV_per_atom": 284, "magnetic_order": "none"}, "notes_on_the_results": {"notes": ["Electrons, whose edge lies at Γ: 2.80 mₑ at 2° from a, 5.39 at 9° from c and 110 normal to the ac plane, with a harmonic mean of 5.44. Their density-of-states mass, with all bands and valleys, is 5.23 mₑ. At the edge's own wavevector, the next band lies 0.21 eV higher. Among the states within 0.1 eV of the edge, that vertical distance falls to about 0.06 eV.", "The remaining notes are on the crystal's structure and ground state.", "Its volume ends 5% smaller than in the measured structure from which it began. The calculation leaves out thermal and zero-point expansion."], "on_the_method": {"known_error": "We have no test on bands as narrow as its electrons' and holes', whose masses depend strongly on the functional, and whose real carriers often hop as small polarons."}}, "run_times": {"this_property": ["r²SCAN+rVV10 single point with band energies, 7 runs (58 atoms, 18 k-points): from 12 s (bands at 1 k-point) to 1.9 min (bands at 277 k-points) on 16 vCPUs (AMD EPYC), summing to 5.9 min.", "BoltzTraP2, band interpolation and Boltzmann transport (58 atoms, 8 bands, 587 irreducible k-points): 31 s on 4 vCPUs (Intel Xeon).", "Together these used 96 vCPU-minutes."]}}